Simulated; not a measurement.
{"formula": "BaSr2GaO4F", "space_group": "I4/mcm", "property": "band gap under pressure", "method": {"name": "r²SCAN, from cells of slightly less and more volume with the shape and atoms relaxed, at 0 K", "program": "dft", "known_error": "In our tests of r²SCAN on nine mostly stiff crystals without moments, the gap's dE/d ln V was on average 1.0 eV from the measured one and its dE/dP 7 meV per GPa, though a soft crystal's error per GPa can be many times that."}, "notes": ["The remaining notes are on the crystal's structure and ground state.", "The gap in r²SCAN is typically 20 to 30% too narrow, by our tests."], "values": {"gap_slope_with_pressure_meV_per_GPa": 81.0, "gap_slope_with_log_volume_eV": -7.76, "least_direct_gap_slope_with_log_volume_eV": -7.09, "hydrostatic_bulk_modulus_GPa": 95.8}, "structure": {"cell": {"a": 6.904, "c": 11.427}, "sites": [["Ba", "4a", 0, 0, 0.25], ["Sr", "8h", 0.1676, 0.6676, 0], ["Ga", "4b", 0, 0.5, 0.25], ["O", "16l", 0.1432, 0.6432, 0.3577], ["F", "4c", 0, 0, 0]], "relaxed_in": "r²SCAN", "starting_structure": "a calculated one from the Materials Cloud three-dimensional crystals database, as copied in the data set Massive Atomic Diversity"}, "ground_state": {"method": "r²SCAN", "program": "dft", "energy_above_hull_meV_per_atom": 0, "band_gap_eV": 4.78, "magnetic_order": "none"}, "notes_on_the_results": {"notes": ["With 2% less and more volume (steps of 0.02 in ln V), and the shape and atoms relaxed, the pressure changes by +2.00 and −1.83 GPa, which is a bulk modulus of 95.8 GPa. Each 1% of volume changes a by 0.37% and c by 0.25%.", "The r²SCAN gap changes by +156 meV when squeezed and by −154 meV when stretched, so dE/d ln V is −7.76 eV and dE/dP is 81.0 meV per GPa.", "The least direct gap changes by +142 meV when squeezed and by −142 meV when stretched, so its dE/d ln V is −7.09 eV and its dE/dP is 74.0 meV per GPa."]}, "run_times": {"this_property": ["r²SCAN relaxation in a fixed cell, 5 runs (18 atoms, 144 k-points): from 8 s (1 step) to 12 s (3 steps) on 16 vCPUs (AMD EPYC), summing to 50 s.", "r²SCAN single point with band energies, 3 runs (18 atoms, 32 k-points, bands at 32 k-points): 8 to 9 s each on 4 vCPUs (AMD EPYC), summing to 25 s.", "Together these used 15 vCPU-minutes."]}}